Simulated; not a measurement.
{"formula": "Tb6CoTe2", "space_group": "Pmc2_1", "property": "surface energy and work function", "of": {"face": "(0 1 0)", "termination": "Tb, with Te at 0.54 Å beneath it as cut"}, "method": {"name": "r²SCAN+rVV10 on a slab", "program": "our DFT code", "known_error": "In our r²SCAN tests on four faces of Fe and Ni, work functions were 0.25 to 1.0 eV too low, and Fe's mean surface energy matched measurement; other magnets' are untested."}, "notes": ["The slab was started in the crystal's magnetic order, and no other was tried at the face.", "The surface stress is rough: in our test on one face of a metal, it went from 0.8 to 1.9 N/m with the mesh and the thickness.", "The moments are sizes, for each element's outermost atoms, however deep those lie. Each is within a sphere whose radius is about 0.4 of its atom's shortest bond, so a change in that bond at the face changes the value by that alone.", "The cut breaks 18.2 Tb–Te (3.18 to 3.28 Å) and 12.1 Tb–Tb (3.58 Å) bonds per nm², for the two new faces together.", "The slab is bare and stoichiometric. A learned potential (PET-OMat) chose its cut and starting positions, from which r²SCAN+rVV10 relaxed it. A reconstruction may have been missed, and no other thickness was tried.", "The values leave out spin–orbit coupling.", "The remaining notes are on the crystal's structure and ground state.", "Tb is calculated as trivalent, with its 4f electrons held in the core, so their moment and levels are left out. Its PAW file is pslibrary's, regenerated with an added f projector that was set by agreement with VASP.", "The ground state's values with spin–orbit coupling are our DFT code's without it, plus the changes that VASP finds in r²SCAN, since our DFT code can't add it with our PAW files that hold 4f electrons in the core.", "r²SCAN+rVV10 can give a metal moments that are too large, or that the real one lacks, and can choose the wrong order."], "caution": "Some of these results are doubtful; see the notes after them.", "structure": {"cell": {"a": 3.925, "b": 14.325, "c": 8.395}, "sites": [["Tb", "2a", 0, 0.0448, 0], ["Tb", "2a", 0, 0.2498, 0.3856], ["Tb", "2a", 0, 0.4451, 0.9805], ["Tb", "2b", 0.5, 0.1357, 0.6788], ["Tb", "2b", 0.5, 0.2459, 0.0251], ["Tb", "2b", 0.5, 0.3687, 0.6621], ["Co", "2a", 0, 0.2699, 0.8058], ["Te", "2b", 0.5, 0.0825, 0.2952], ["Te", "2b", 0.5, 0.4164, 0.2832]], "relaxed_in": "r²SCAN+rVV10", "starting_structure": "a calculated one from the Materials Project", "slab": {"atoms": 36, "thickness_A": 28.7, "surface_cell": {"a": 3.93, "b": 8.39, "gamma": 90.0}}}, "values": {"surface_energy_J_per_m2": 0.86, "work_function_eV": 3.08, "tensile_surface_stress_averaged_over_directions_N_per_m": 0.1, "outer_atoms_move_out_from_slab_middle_A": {"Tb": -0.28}, "moment_within_spheres_of_topmost_atoms_μB": {"Co": 0.21}, "their_moment_within_spheres_in_the_crystal_μB": {"Co": 0.79}}, "ground_state": {"method": "r²SCAN+rVV10", "program": "our DFT code", "energy_above_hull_meV_per_atom": 6, "magnetic_order_without_4f_moments": "antiferromagnetic"}, "notes_on_the_results": {"notes": ["Those differ slightly, which adds to the error of any difference between the runs, and can by itself fail a check.", "Relaxing forms new Tb–Co bonds of 2.72 Å.", "Another cut of this face gives 0.85 J/m².", "The remaining notes are on the crystal's structure and ground state.", "The crystal's relaxation began in space group P-62m with 9 atoms in the primitive cell, and didn't keep that symmetry.", "Its lanthanide's own metal may have a lower magnetic order or stacking than we have counted, which could raise the energy above the hull slightly."]}, "run_times": {"this_property": ["The learned potential PET-OMat, first guess at the structure, which DFT may not use (36 atoms): 9 s on 4 vCPUs (AMD EPYC).", "The learned potential PET-OMat, screening and relaxations of candidate slabs, 4 runs: from 93 s (at most 96 atoms, 1 face) to 3.1 min (at most 109 atoms, 4 faces) on 16 vCPUs, summing to 7.9 min.", "Our DFT code, r²SCAN+rVV10 relaxation in a fixed cell, 2 runs (36 atoms, 50 k-points, spin-polarised, cell with vacuum, 6 steps): 15 to 37 min each on 16 vCPUs (AMD EPYC).", "Our DFT code, r²SCAN+rVV10 relaxation in a fixed cell, 4 runs (72 atoms, 20 k-points, spin-polarised, cell with vacuum): from 11 min (6 steps) to 55 min (13 steps) on 32 vCPUs (AMD EPYC), summing to 2.1 h.", "Our DFT code, r²SCAN+rVV10 single point, 4 runs (36 atoms, spin-polarised): from 15 min (294 k-points) to 26 min (252 k-points) on 16 vCPUs (AMD EPYC), summing to 79 min.", "Our DFT code, r²SCAN+rVV10 single point, 3 runs (72 atoms, 28 k-points, spin-polarised, cell with vacuum): 22 to 31 min each on 32 vCPUs, summing to 75 min.", "Our DFT code, r²SCAN+rVV10 single point, with its SCF unconverged (36 atoms, 98 k-points, spin-polarised, cell with vacuum): 69 min on 16 vCPUs (AMD EPYC).", "Our DFT code, r²SCAN+rVV10 single point (36 atoms, 98 k-points, spin-polarised, cell with vacuum): 1.9 h on 32 vCPUs (Intel Xeon).", "Our DFT code, r²SCAN+rVV10 relaxation in a fixed cell, with its SCF unconverged, 2 runs (72 atoms, 20 k-points, spin-polarised, cell with vacuum): 2.6 to 4.4 h each on 32 vCPUs (AMD EPYC).", "Our DFT code, r²SCAN+rVV10 relaxation in a fixed cell, out of memory (72 atoms, 20 k-points, spin-polarised, cell with vacuum): 11 s on 32 vCPUs (AMD EPYC).", "Together these used 448 vCPU-hours.", "These runs were for 6 cuts of its faces together."]}}